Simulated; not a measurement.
{"formula": "Sc2CuAl3", "space_group": "R-3m", "property": "orbital make-up of the electronic states", "method": {"name": "r²SCAN, with Löwdin's projections of the states", "program": "our DFT code", "known_error": "In our tests on 61 crystals, our DFT code and VASP agreed within 0.05 eV on a centre and 1 point on a share nine times in ten, but another choice of orbitals often changes a share by 10 to 60% of itself, and typically moves a centre by 0.1 eV, or by 0.3 for an early metal's d and 0.7 for a metal's p."}, "notes": ["Our DFT code projects the states on free atoms' orbitals, made orthogonal by Löwdin's method, and our own script averages over energy, so counts and shares are approximate.", "A shell's centre is the mean energy of the middle 80% of its filled states, over all its element's atoms, and its marks are the means around their 10% and 90% points. Its count includes its share of the bonds, so a formally empty shell has one too.", "Energies are from the Fermi level, and states are counted down to −12 eV, or −17 for Sc 3d and Al 3p. A shell may have gaps between its marks, so its centre is a mean and needn't be a level. Weight in a distant band can pull a mark far out, and the centre too.", "Densities of states are of both spins, and are converged to about 5%, except beside narrow peaks and in dips. Those at the Fermi level are averaged over about 0.1 eV, so beside a steep edge they take in its tail.", "The rest of the states lies in shells that aren't named, such as most elements' outer s, or in no orbital, as between the atoms. Most metals' empty p shells aren't projected on, so their neighbours' counts and shares take in part of that weight.", "The d shell of Sc is wide enough to take in part of the neighbours' states, so its weight in the filled states and at the Fermi level can be too high."], "caution": "The crystal's structure or ground state is in some doubt; see the notes after the results.", "values": {"filled_shells": {"Sc 3d": {"electrons_per_atom": 1.9, "centre_eV": -1.53, "lower_mark_eV": -4.7, "upper_mark_eV": -0.2}, "Cu 3d": {"electrons_per_atom": 9.7, "centre_eV": -3.58, "lower_mark_eV": -4.3, "upper_mark_eV": -2.6}, "Al 3p": {"electrons_per_atom": 2.6, "centre_eV": -3.2, "lower_mark_eV": -7.0, "upper_mark_eV": -0.7}}, "states_at_the_fermi_level_per_eV_per_atom": 0.66, "mean_states_per_eV_per_atom_in_ranges_from_the_fermi_level": {"−1.5 to 0 eV": 0.53, "−0.3 to 0 eV": 0.63, "0 to 0.3 eV": 0.77, "0 to 1.5 eV": 0.55}, "shares_at_the_fermi_level_percent": {"Sc 3d": 61, "Al 3p": 21, "Cu 3d": 3, "the rest": 15}, "states_at_the_fermi_level_per_eV_per_atom_of_its_element": {"Sc 3d": 1.21, "Cu 3d": 0.12, "Al 3p": 0.29}}, "structure": {"cell": {"a": 5.329, "c": 12.47}, "sites": [["Sc", "6c", 0, 0, 0.3754], ["Cu", "3a", 0, 0, 0], ["Al", "9d", 0.5, 0, 0.5]], "relaxed_in": "r²SCAN", "starting_structure": "a calculated one, made by putting other elements into a structure from the Materials Project or the Crystallography Open Database and relaxing it with the learned potential PET-OMat"}, "ground_state": {"method": "r²SCAN", "program": "our DFT code", "energy_above_hull_meV_per_atom": 0, "magnetic_order": "none", "kind_of_order_is_decided_in_this_method": false}, "notes_on_the_results": {"notes": ["Within 1.5 eV of the Fermi level the density of states, per eV and atom and averaged over about 0.1 eV, is highest (0.81) at +0.15 eV. It stays above half of that from −2.68 to +0.97 eV, which reaches beyond those 1.5 eV. Within 1.5 eV of the Fermi level it is lowest (0.19) at +1.10 eV.", "The remaining notes are on the crystal's structure and ground state.", "The magnetic order is undecided, since the lowest states are too close to rank with confidence."]}, "run_times": {"this_property": ["Our DFT code, r²SCAN single point with density of states (6 atoms, 8×8×8 k-mesh, 15×15×15 k-mesh for the density of states): 9 s on 16 vCPUs (AMD EPYC)."]}}